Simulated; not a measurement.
{"formula": "Sr3Ga3Ge2NbO14", "space_group": "P321", "property": "surface energy and band edges", "of": {"face": "(1 1 -2 0)", "terminations": ["2 Sr, with 2 O at 0.20 Å beneath it as cut", "Ga, with 2 O at 0.66 Å beneath it as cut"]}, "method": {"name": "r²SCAN on a slab, with HSE06 for the band edges that are marked so", "program": "dft", "known_error": "We haven't tested such a face's values against measurement."}, "notes": ["The surface stress is rough: in our test on one face of a metal, it went from 0.8 to 1.9 N/m with the mesh and the thickness.", "The cut breaks 10.8 Sr–O (2.51 to 2.92 Å) and 5.4 Ga–O (1.83 to 1.87 Å) bonds per nm², for the two new faces together.", "The slab's two sides differ, so its energy and stress are their means, and any pair of numbers is in the order of the terminations.", "The slab is bare and stoichiometric. A learned potential (PET-OMat) chose its cut and starting positions, from which r²SCAN relaxed it, with its middle held. A reconstruction may have been missed.", "The remaining notes are on the crystal's structure and ground state.", "In a wide-gap oxide of Ti, V, Nb, Ta, Mo or W, the gap in r²SCAN is typically 0 to 15% below the measured edge of absorption, by our tests."], "caution": "Some of these results are doubtful; see the notes after them.", "values": {"mean_surface_energy_J_per_m2": 1.38, "ionisation_energy_eV": null, "electron_affinity_eV": null, "mean_tensile_surface_stress_averaged_over_directions_N_per_m": -0.3, "outer_atoms_move_out_from_slab_middle_A": [{"Sr": -0.34}, {"Ga": -0.06}]}, "structure": {"cell": {"a": 8.39, "c": 5.12}, "sites": [["Sr", "3e", 0.4247, 0, 0], ["Ga", "3f", 0.7519, 0, 0.5], ["Ge", "2d", "1/3", "2/3", 0.4686], ["Nb", "1a", 0, 0, 0], ["O", "2d", "1/3", "2/3", 0.8034], ["O", "6g", 0.0897, 0.2183, 0.7666], ["O", "6g", 0.1587, 0.6951, 0.3201]], "relaxed_in": "r²SCAN", "starting_structure": "a calculated one from the Materials Cloud three-dimensional crystals database, as copied in the data set Massive Atomic Diversity", "slab": {"atoms": 115, "thickness_A": 21.0, "surface_cell": {"a": 5.12, "b": 14.53, "gamma": 90.0}}}, "ground_state": {"method": "r²SCAN", "program": "dft", "energy_above_hull_meV_per_atom": 0, "magnetic_order": "none"}, "notes_on_the_results": {"notes": ["Once relaxed, the slab seems to have an electric field inside, which tilts its levels from one face to the other. So its levels are unreliable, and aren't given as values.", "Relaxing forms new Ga–O bonds of 1.93 Å in place of severed ones.", "The slab has no gap, because its faces have states of their own or charge passes between them. Moments or a larger reconstruction could open a gap and lower the energy."]}, "run_times": {"this_property": ["The learned potential PET-OMat, first guess at the structure, which DFT may not use (23 atoms): 13 s on 4 vCPUs (AMD EPYC).", "The learned potential PET-OMat, screening and relaxations of candidate slabs, 4 runs (at most 128 atoms): from 1.7 min (1 face) to 13 min (12 faces) on 16 vCPUs (AMD EPYC), summing to 20 min.", "r²SCAN relaxation in a fixed cell, 5 runs (cell with vacuum): from 33 s (46 atoms, 8 k-points, 7 steps) to 4.6 min (115 atoms, 24 k-points, 6 steps) on 16 vCPUs (AMD EPYC), summing to 9.0 min.", "r²SCAN single point, 16 runs: from 13 s (46 atoms, 12 k-points, cell with vacuum) to 9.3 min (138 atoms, 36 k-points, cell with vacuum) on 16 vCPUs (AMD EPYC), summing to 49 min.", "r²SCAN single point, 5 runs: from 19 s (23 atoms, 48 k-points) to 39 s (23 atoms, 72 k-points) on 4 vCPUs (AMD EPYC), summing to 2.7 min.", "r²SCAN single point with band energies (69 atoms, 12 k-points, bands at 22 k-points, cell with vacuum): 74 s on 16 vCPUs (AMD EPYC).", "r²SCAN single point with band energies (23 atoms, 36 k-points, bands at 1 k-point): 15 s on 4 vCPUs (AMD EPYC).", "HSE06 single point with band energies (23 atoms, 36 k-points, bands at 5 k-points): 64 s on 16 vCPUs (AMD EPYC).", "HSE06 single point, 2 runs (cell with vacuum): 72 s (46 atoms, 6 k-points) and 5.3 min (69 atoms, 8 k-points) on 16 vCPUs (AMD EPYC).", "Together these used 23 vCPU-hours.", "These runs were for 5 cuts of its faces together."]}}